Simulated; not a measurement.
{"series": "Ions by the loss of F from SnF2Brₙ, in the gas", "what_changes": "the number of Br ligands, n", "about": "These values are gathered from the members' own records, and the series may have further members that aren't given here. A pair of members is compared in the methods that have both. The methods disagree on it if two put it in opposite orders, each by more than any stated margin, and it's otherwise too close to tell if one is within that margin. Signs are counted likewise. A percentage is null where the mean size is within the margin. Agreement between methods doesn't show that they're right.", "quantities": [{"quantity": "the threshold at 0 K of dissociative attachment, with the electron on what is lost, in eV", "methods_and_checks": ["A threshold is the least energy that an electron has to bring for the parts at rest, with no barrier or resonance calculated, and a negative one means that the step gives out energy. Single points in PySCF, in a triple-zeta basis with diffuse functions (quadruple zeta for CCSD(T)), on ωB97X-D3(BJ) structures, with a shared spin–orbit shift and, unless the value is vertical, zero-point energy. A member may never have been made. Each ion has the lowest form that any start reached. Other isomers weren't searched for, and may lie lower. Thresholds of attachment aren't checked against measurements."], "members": [{"member": "e⁻ + SnF2 → SnF + F⁻", "ωB97M-V": 1.88, "PBE0-D3(BJ)": 1.88, "r²SCAN-D4": 1.97, "B2GP-PLYP-D3(BJ)": 1.85, "CCSD(T)": 1.92}, {"member": "e⁻ + SnF2Br → SnFBr + F⁻", "ωB97M-V": -0.51, "PBE0-D3(BJ)": -0.43, "r²SCAN-D4": -0.28, "B2GP-PLYP-D3(BJ)": -0.63, "CCSD(T)": -0.53}, {"member": "e⁻ + SnF2Br2 → SnFBr2 + F⁻", "ωB97M-V": 1.21, "PBE0-D3(BJ)": 1.16, "r²SCAN-D4": 1.2, "B2GP-PLYP-D3(BJ)": 1.14, "CCSD(T)": 1.32}], "agreement": {"margin": 0.05, "all methods": {"on_each_member's_sign": {"agree": 3, "disagree": 0}, "on_each_pair's_order": {"agree": 3, "disagree": 0}}, "PBE0-D3(BJ) against ωB97M-V": {"on_each_member's_sign": {"agree": 3, "disagree": 0}, "on_each_pair's_order": {"agree": 3, "disagree": 0}, "mean_difference": 0.01, "mean_absolute_difference_as_percent_of_the_mean_size": 3.6, "mean_absolute_difference_in_changes_between_members_as_percent_of_their_mean_size": 5.4}, "r²SCAN-D4 against ωB97M-V": {"on_each_member's_sign": {"agree": 3, "disagree": 0}, "on_each_pair's_order": {"agree": 3, "disagree": 0}, "mean_difference": 0.103, "mean_absolute_difference_as_percent_of_the_mean_size": 9.2, "mean_absolute_difference_in_changes_between_members_as_percent_of_their_mean_size": 10.0}, "B2GP-PLYP-D3(BJ) against ωB97M-V": {"on_each_member's_sign": {"agree": 3, "disagree": 0}, "on_each_pair's_order": {"agree": 3, "disagree": 0}, "mean_difference": -0.0733, "mean_absolute_difference_as_percent_of_the_mean_size": 6.1, "mean_absolute_difference_in_changes_between_members_as_percent_of_their_mean_size": 3.8}, "CCSD(T) against ωB97M-V": {"on_each_member's_sign": {"agree": 3, "disagree": 0}, "on_each_pair's_order": {"agree": 3, "disagree": 0}, "mean_difference": 0.0433, "mean_absolute_difference_as_percent_of_the_mean_size": 4.7, "mean_absolute_difference_in_changes_between_members_as_percent_of_their_mean_size": 5.4}}}, {"quantity": "the threshold at 0 K of dissociative ionisation, in eV", "methods_and_checks": ["A threshold is the least energy that an electron has to bring for the parts at rest, with no barrier or resonance calculated, and a negative one means that the step gives out energy. Single points in PySCF, in a triple-zeta basis with diffuse functions (quadruple zeta for CCSD(T)), on ωB97X-D3(BJ) structures, with a shared spin–orbit shift and, unless the value is vertical, zero-point energy. A member may never have been made. Each ion has the lowest form that any start reached. Other isomers weren't searched for, and may lie lower. The check that follows covers only the members that are marked as within it. On 16 measured thresholds of dissociative ionisation (of halomethanes, three hydrides and three carbonyls), ωB97M-V is off by a mean of 0.25 eV (2.1%), which passes the limit of 3% that was set beforehand, as do its trends."], "members": [{"member": "e⁻ + SnF2 → SnF⁺ + F + 2 e⁻", "ωB97M-V": 12.44, "PBE0-D3(BJ)": 12.38, "r²SCAN-D4": 12.6, "B2GP-PLYP-D3(BJ)": 12.42, "CCSD(T)": 12.5}, {"member": "e⁻ + SnF2Br → SnFBr⁺ + F + 2 e⁻", "ωB97M-V": 12.92, "PBE0-D3(BJ)": 12.8, "r²SCAN-D4": 12.99, "B2GP-PLYP-D3(BJ)": 12.85, "CCSD(T)": 12.98}, {"member": "e⁻ + SnF2Br2 → SnFBr2⁺ + F + 2 e⁻", "ωB97M-V": 13.24, "PBE0-D3(BJ)": 13.08, "r²SCAN-D4": 13.26, "B2GP-PLYP-D3(BJ)": 13.17, "CCSD(T)": 13.32}], "agreement": {"margin": 0.05, "all methods": {"on_each_member's_sign": {"agree": 3, "disagree": 0}, "on_each_pair's_order": {"agree": 3, "disagree": 0}}, "PBE0-D3(BJ) against ωB97M-V": {"on_each_member's_sign": {"agree": 3, "disagree": 0}, "on_each_pair's_order": {"agree": 3, "disagree": 0}, "mean_difference": -0.113, "mean_absolute_difference_as_percent_of_the_mean_size": 0.9, "mean_absolute_difference_in_changes_between_members_as_percent_of_their_mean_size": 12.5}, "r²SCAN-D4 against ωB97M-V": {"on_each_member's_sign": {"agree": 3, "disagree": 0}, "on_each_pair's_order": {"agree": 3, "disagree": 0}, "mean_difference": 0.0833, "mean_absolute_difference_as_percent_of_the_mean_size": 0.6, "mean_absolute_difference_in_changes_between_members_as_percent_of_their_mean_size": 17.5}, "B2GP-PLYP-D3(BJ) against ωB97M-V": {"on_each_member's_sign": {"agree": 3, "disagree": 0}, "on_each_pair's_order": {"agree": 3, "disagree": 0}, "mean_difference": -0.0533, "mean_absolute_difference_as_percent_of_the_mean_size": 0.4, "mean_absolute_difference_in_changes_between_members_as_percent_of_their_mean_size": 6.3}, "CCSD(T) against ωB97M-V": {"on_each_member's_sign": {"agree": 3, "disagree": 0}, "on_each_pair's_order": {"agree": 3, "disagree": 0}, "mean_difference": 0.0667, "mean_absolute_difference_as_percent_of_the_mean_size": 0.5, "mean_absolute_difference_in_changes_between_members_as_percent_of_their_mean_size": 2.5}}}, {"quantity": "the threshold at 0 K of dissociative attachment, with the electron on what remains, in eV", "methods_and_checks": ["A threshold is the least energy that an electron has to bring for the parts at rest, with no barrier or resonance calculated, and a negative one means that the step gives out energy. Single points in PySCF, in a triple-zeta basis with diffuse functions (quadruple zeta for CCSD(T)), on ωB97X-D3(BJ) structures, with a shared spin–orbit shift and, unless the value is vertical, zero-point energy. A member may never have been made. Each ion has the lowest form that any start reached. Other isomers weren't searched for, and may lie lower. Thresholds of attachment aren't checked against measurements."], "members": [{"member": "e⁻ + SnF2 → SnF⁻ + F", "ωB97M-V": 4.16, "PBE0-D3(BJ)": 3.94, "r²SCAN-D4": 4.03, "B2GP-PLYP-D3(BJ)": 4.16, "CCSD(T)": 4.15}, {"member": "e⁻ + SnF2Br → SnFBr⁻ + F", "ωB97M-V": 1.4, "PBE0-D3(BJ)": 1.34, "r²SCAN-D4": 1.52, "B2GP-PLYP-D3(BJ)": 1.34, "CCSD(T)": 1.39}, {"member": "e⁻ + SnF2Br2 → SnFBr2⁻ + F", "ωB97M-V": 0.5, "PBE0-D3(BJ)": 0.44, "r²SCAN-D4": 0.56, "B2GP-PLYP-D3(BJ)": 0.42, "CCSD(T)": 0.58}], "agreement": {"margin": 0.05, "all methods": {"on_each_member's_sign": {"agree": 3, "disagree": 0}, "on_each_pair's_order": {"agree": 3, "disagree": 0}}, "PBE0-D3(BJ) against ωB97M-V": {"on_each_member's_sign": {"agree": 3, "disagree": 0}, "on_each_pair's_order": {"agree": 3, "disagree": 0}, "mean_difference": -0.113, "mean_absolute_difference_as_percent_of_the_mean_size": 5.6, "mean_absolute_difference_in_changes_between_members_as_percent_of_their_mean_size": 4.4}, "r²SCAN-D4 against ωB97M-V": {"on_each_member's_sign": {"agree": 3, "disagree": 0}, "on_each_pair's_order": {"agree": 3, "disagree": 0}, "mean_difference": 0.0167, "mean_absolute_difference_as_percent_of_the_mean_size": 5.1, "mean_absolute_difference_in_changes_between_members_as_percent_of_their_mean_size": 6.8}, "B2GP-PLYP-D3(BJ) against ωB97M-V": {"on_each_member's_sign": {"agree": 3, "disagree": 0}, "on_each_pair's_order": {"agree": 3, "disagree": 0}, "mean_difference": -0.0467, "mean_absolute_difference_as_percent_of_the_mean_size": 2.3, "mean_absolute_difference_in_changes_between_members_as_percent_of_their_mean_size": 2.2}, "CCSD(T) against ωB97M-V": {"on_each_member's_sign": {"agree": 3, "disagree": 0}, "on_each_pair's_order": {"agree": 3, "disagree": 0}, "mean_difference": 0.02, "mean_absolute_difference_as_percent_of_the_mean_size": 1.7, "mean_absolute_difference_in_changes_between_members_as_percent_of_their_mean_size": 2.5}}}]}